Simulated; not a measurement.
{"formula": "SrCaZn2Bi4", "space_group": "I4mm", "property": "plasma frequency and Fermi velocity", "method": {"name": "r²SCAN+rVV10", "program": "The DFT code and BoltzTraP2 26.3.1", "known_error": "In our tests on 28 metals, its plasma frequencies missed the measured ones by 13% in the median and were mostly too high, most of all in the magnets Fe and FeSn, at 1.7 and 2.6 times the measured."}, "caution": "Some of these results are doubtful; see the notes after them.", "values": {"plasma_frequency_eV": null, "rms_fermi_velocity_1e5_m_per_s": null, "resistivity_times_mean_free_path_1e-16_ohm_m2": null}, "structure": {"cell": {"a": 4.503, "c": 22.249}, "sites": [["Sr", "2a", 0, 0, 0], ["Ca", "2a", 0, 0, 0.2373], ["Zn", "4b", 0, 0.5, 0.3651], ["Bi", "2a", 0, 0, 0.4435], ["Bi", "2a", 0, 0, 0.7859], ["Bi", "4b", 0, 0.5, 0.1226]], "relaxed_in": "r²SCAN+rVV10", "starting_structure": "a calculated one from the Open Quantum Materials Database"}, "ground_state": {"method": "r²SCAN+rVV10", "program": "dft", "energy_above_hull_meV_per_atom": 33, "magnetic_order": "none"}, "notes_on_the_results": {"notes": ["BoltzTraP2 interpolated the bands from 13107 irreducible k-points. The sums over the Fermi surface are at 300 K, without spin–orbit coupling. The plasma frequency is Drude's, unscreened. All electrons are taken to have one mean free path λ, which isn't calculated. Correlations that make electrons heavier are left out. The figures below failed a check, so they are only a guide, and aren't given as values.", "The plasma frequency is 4.67 eV in the ab plane and 0.85 along c, with a root mean square of 3.85. The root-mean-square velocity is 9.69 × 10⁵ m/s. On their own k-mesh, these sums have 0.17 states per eV and atom at the Fermi level.", "The resistivity times λ is 28.3 × 10⁻¹⁶ Ω m² in the ab plane and 230 along c, with a harmonic mean of 40.0.", "These figures aren't settled: between the two densest k-meshes that were used, the lowest, the middle and the highest plasma frequency differ by 0.03, 0.30 and 0.30 eV, and their root mean square by 6%."]}, "run_times": {"this_property": ["r²SCAN+rVV10 single point with band energies (8 atoms, 243 k-points, bands at 48 k-points): 27 s on 4 vCPUs (AMD EPYC).", "r²SCAN+rVV10 single point with band energies, 17 runs (8 atoms, 243 k-points): from 11 s (bands at 108 k-points) to 93 s (bands at 2,622 k-points) on 16 vCPUs (AMD EPYC), summing to 13 min.", "BoltzTraP2, band interpolation and Boltzmann transport, 5 runs (8 atoms, 5 bands): from 4 s (48 irreducible k-points) to 28 s (1,624 irreducible k-points) on 4 vCPUs (AMD EPYC), summing to 63 s.", "BoltzTraP2, band interpolation and Boltzmann transport, 2 runs (8 atoms, 5 bands): 2.2 min (4,645 irreducible k-points) and 14 min (13,107 irreducible k-points) on 32 vCPUs.", "Together these used 12 vCPU-hours."]}}